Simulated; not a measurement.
{"formula": "C4H6ClLiO6", "space_group": "P-1", "property": "Seebeck coefficient against doping and temperature", "of": {"carriers": "holes"}, "method": {"name": "Boltzmann equation at a constant relaxation time, on HSE06's bands with spin–orbit coupling, as our own script fitted them to its levels and r²SCAN's", "program": "The DFT code and BoltzTraP2 26.3.1", "known_error": "In our only tests with gaps over 1 eV in r²SCAN, on three oxides and TiCoSb, whose gaps reach 2.2 eV, it fell short of all 14 measured coefficients, typically by a third. Our checks add no k-points between the lines that a note describes, so a value can occasionally be off by several times what they show, above all where many bands cross near an edge, as in a supercell."}, "notes": ["Each mass is that of one parabolic band with as many holes and the same conductivity or Seebeck coefficient.", "The values without an axis are for grains of all orientations side by side. In so low a symmetry the axes are the conductivity's principal ones, which are found anew at each doping and temperature.", "While one sign of carrier conducts, the coefficient depends on how the relaxation time changes with energy, and not on its length. The second set of values has scattering in proportion to the density of states, which in doped crystals missed measurements by more, nearly always falling short, and sometimes had the wrong sign.", "Doping only moves the Fermi level in the static crystal's bands, which is crude at 10²¹ per cm³. Phonon drag and polarons are left out, and whether the crystal can be so doped or so heated isn't calculated.", "The remaining notes are on the crystal's structure and ground state.", "The gap in r²SCAN+rVV10 is typically 20 to 30% too narrow, by our tests."], "caution": "Some of these results are doubtful; see the notes after them.", "structure": {"cell": {"a": 4.95, "b": 7.868, "c": 9.58, "alpha": 88.69, "beta": 81.65, "gamma": 73.31}, "sites": [["Li", "2i", 0.0702, 0.1236, 0.4063], ["H", "2i", -0.0015, 0.2229, 0.0316], ["H", "2i", 0.0212, 0.4683, 0.8745], ["H", "2i", 0.1891, 0.3955, 0.6252], ["H", "2i", 0.3311, 0.0861, 0.9445], ["H", "2i", 0.3895, 0.3788, 0.8855], ["H", "2i", 0.4621, 0.209, 0.6644], ["C", "2i", 0.0572, 0.171, 0.706], ["C", "2i", 0.1394, 0.1927, 0.9319], ["C", "2i", 0.2039, 0.3504, 0.8544], ["C", "2i", 0.2441, 0.2903, 0.7007], ["O", "2i", 0.0108, 0.8781, 0.1643], ["O", "2i", 0.0303, 0.8844, 0.3926], ["O", "2i", 0.1848, 0.7171, 0.7022], ["O", "2i", 0.3371, 0.4606, 0.3497], ["O", "2i", 0.4485, 0.1468, 0.3584], ["O", "2i", 0.4919, 0.2879, 0.1383], ["Cl", "2i", 0.4806, 0.7026, 0.7151]], "relaxed_in": "r²SCAN+rVV10", "starting_structure": "a measured one from the Crystallography Open Database"}, "values": {"net_doping_per_cm3": [1e+18, 1e+19, 1e+20, 1e+21], "seebeck_coefficient_microvolt_per_K": {"300 K": [814, 616, 418, 218], "600 K": [851, 653, 454, 254], "900 K": [872, 674, 475, 275]}, "seebeck_coefficient_with_scattering_by_density_of_states_microvolt_per_K": {"300 K": [814, 616, 417, 220], "600 K": [855, 657, 458, 258], "900 K": [881, 683, 484, 285]}, "seebeck_coefficient_by_axis_microvolt_per_K": {"best conducting": {"300 K": [798, 600, 402, 204], "600 K": [848, 650, 451, 252], "900 K": [872, 673, 475, 276]}, "second": {"300 K": [815, 617, 418, 218], "600 K": [850, 652, 453, 253], "900 K": [873, 674, 476, 276]}, "third": {"300 K": [847, 648, 449, 245], "600 K": [858, 659, 460, 258], "900 K": [872, 673, 474, 273]}}, "conductivity_over_relaxation_time_1e18_per_ohm_m_s": {"300 K": [0.001, 0.01, 0.1, 0.96], "600 K": [0.00065, 0.0065, 0.065, 0.62], "900 K": [0.00048, 0.0048, 0.047, 0.46]}, "conductivity_over_relaxation_time_by_axis_1e18_per_ohm_m_s": {"best conducting": {"300 K": [0.0013, 0.013, 0.13, 1.2], "600 K": [0.00078, 0.0078, 0.078, 0.74], "900 K": [0.00056, 0.0056, 0.056, 0.54]}, "second": {"300 K": [0.0011, 0.011, 0.11, 1.1], "600 K": [0.00071, 0.0071, 0.071, 0.68], "900 K": [0.00052, 0.0052, 0.052, 0.5]}, "third": {"300 K": [0.00064, 0.0064, 0.064, 0.62], "600 K": [0.00047, 0.0046, 0.046, 0.44], "900 K": [0.00034, 0.0034, 0.034, 0.33]}}, "fermi_level_below_the_valence_band_top_eV": {"300 K": [-0.2, -0.14, -0.08, -0.02], "600 K": [-0.45, -0.33, -0.21, -0.08], "900 K": [-0.7, -0.52, -0.34, -0.16]}, "conductivity_mass_in_electron_masses": {"300 K": [27, 27, 27, 29], "600 K": [43, 43, 43, 45], "900 K": [59, 59, 59, 62]}, "seebeck_mass_in_electron_masses": {"300 K": [12, 12, 12, 11], "600 K": [8.0, 8.0, 7.9, 7.6], "900 K": [6.3, 6.2, 6.2, 6.0]}, "highest_power_factor_over_relaxation_time_1e10_W_per_m_K2_s": {"300 K": 4.6, "600 K": 4.0, "900 K": 3.5}, "doping_at_that_power_factor_per_cm3": {"300 K": 1e+21, "600 K": 1e+21, "900 K": 1e+21}, "seebeck_coefficient_at_that_power_factor_microvolt_per_K": {"300 K": 218, "600 K": 254, "900 K": 275}, "gap_of_these_bands_eV": 7.08}, "ground_state": {"method": "r²SCAN+rVV10", "program": "dft", "energy_above_hull_meV_per_atom": 595, "magnetic_order": "none"}, "notes_on_the_results": {"notes": ["The holes are so heavy that they may hop rather than move in bands, which the calculation assumes.", "The bands are r²SCAN's, corrected by a fit to HSE06's own levels at 38 k-points. Near the edges the fit misses a point that is left out of it by about 4 meV, on average.", "The bands have a gap of 7.08 eV, against a gap of 5.72 eV in r²SCAN with spin–orbit coupling.", "Within 0.3 eV of their top, the valence bands have maxima at the zone-boundary point k = (0, 0.5, 0) (one valley), at the zone-boundary point k = (0.5, 0.5, 0) (one valley, 0.03 eV lower), at Γ (one valley, 0.05 eV lower), at the zone-boundary point k = (0.5, 0.5, 0) (one valley, 0.06 eV lower) and further off at other points. Here k is in the reciprocal axes of the conventional cell. Valleys with a barrier of under 15 meV between them count as one. Where two bands cross, the interpolation can make the crossing look like a valley.", "The sums count the calculated bands' states within 1.2 eV of the band edges, with BoltzTraP2's limit on the Fermi function's argument (fd._FD_XMAX) set to 60. For the second set, our script finds the mean squared velocity at each energy in bins of 0.005 meV, on up to eight randomly shifted k-meshes.", "BoltzTraP2 interpolated the bands from 772 k-points that symmetry leaves distinct, and misses further points near the edges by about 1 meV. The crystal's lattice planes lie up to 9.5 Å apart, so each k-point near a band edge was put on a line of 16 across the zone, at right angles to those planes. As a check, the sums were repeated with lines of half as many, and with a Fourier series that is smoother from one line to the next, each time with other random shifts. That changes the given tables of Seebeck coefficients and conductivities by 2% or less, with a coefficient's size taken as at least 86 μV/K and at most 500.", "The highest power factor is sought among the dopings of 10¹⁷ to 10²¹ per cm³ that give the coefficient the carriers' own sign, and leave the Fermi level within 0.5 eV of the gap. At 300, 600 and 900 K it is still rising at one of those limits."]}, "run_times": {"this_property": ["r²SCAN single point, 2 runs (36 atoms): 8 s (30 k-points) and 14 s (112 k-points) on 16 vCPUs (AMD EPYC).", "r²SCAN single point with band energies, 2 runs (36 atoms, 30 k-points): 14 s (bands at 69 k-points) and 17 s (bands at 116 k-points) on 16 vCPUs (AMD EPYC).", "r²SCAN+SOC single point with band energies, 4 runs (36 atoms, 30 k-points): from 12 s (bands at 8 k-points) to 94 s (bands at 108 k-points) on 16 vCPUs, summing to 3.9 min.", "Gaussian-process model of a hybrid's correction to the bands, 3 runs: 1 to 2 s each on 4 vCPUs (Intel Xeon), summing to 5 s.", "HSE06+SOC single point with band energies, 2 runs (36 atoms, 12 k-points, light settings): 4.0 min (bands at 12 k-points) and 4.0 min (bands at 18 k-points) on 16 vCPUs (Intel Xeon).", "r²SCAN+SOC single point with band energies, 6 runs (36 atoms, 30 k-points): from 62 s (bands at 107 k-points) to 2.7 min (bands at 106 k-points) on 16 vCPUs (Intel Xeon), summing to 8.6 min.", "BoltzTraP2, band interpolation and Boltzmann transport, 3 runs (36 atoms, 14 bands): from 31 s (388 irreducible k-points) to 43 s (772 irreducible k-points) on 4 vCPUs (Intel Xeon), summing to 1.9 min.", "BoltzTraP2, band interpolation and search for valleys (36 atoms, 14 bands, 139 irreducible k-points): 3 s on 4 vCPUs (Intel Xeon).", "Together these used 5.8 vCPU-hours."]}}